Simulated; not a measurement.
{"material": "W(110) on HfO₂(100) (polar orthorhombic hafnia structure)", "family": "metal films on oxides and halides", "design": {"metal": "W(110)", "substrate": "o-HfO2(100)"}, "interface": "W(110) on HfO₂(100) (polar orthorhombic hafnia structure)", "metal_structure": "bcc", "model": "A clean film on a clean face, at 0 K. It is strained to a common cell with at least six of its atoms to a layer, and never to a smaller one or a multiple of that, even where the two lattices match, so it usually meets the face at many different sites. The work of adhesion is the work to part them, or twice the metal's surface energy if that is less. The contact angle follows from it by the Young–Dupré equation.", "method": "r²SCAN+rVV10 with PAW at 450 eV, in the DFT code. The learned potential PET-MAD searched for the face's reconstruction and the film's placing, and DFT relaxed the lowest that it found, with the ceramic's lower half held and the film's outer layers rigid. There is no dipole correction. Each material's crystal and surface energy, and an insulator's band edges, were calculated once beforehand, and aren't among this design's timed runs.", "check_against_measurements": {"summary": "The work of adhesion was compared with published wetting, mostly read at second hand (Harding 1970, Ogino 1973, Li 1992, Gladkikh 2015, and others). Nearly all is of liquid drops, whose works were divided by 0.78, the median ratio of the liquids' measured tensions to the calculated surface energies. On 46 pairs, changes were 0.73 J/m² off, against 0.84 for predicting none, but changes of substrate alone were no better than predicting none, and Fe, Co and Ni on silica came out about 1 J/m² too low. So the least change is supported only for a change of metal. A single contact angle, fitted to all pairs, does better, at 0.60. Pairs that reacted in the laboratory were left out, though some are allowed here, such as Ti on MgO. The angle was not scored, and the height and the barrier are unchecked. Three pairs that were found later, on Y₂O₃ and BaTiO₃, were missed by 0.4 to 0.6 J/m², and leave those figures nearly as they are. Only 16 of the listed crystals were compared, so the rest are unchecked, as are films of Sb, Bi and compounds.", "properties": {"work of adhesion": {"bar": "missed, with an error in a change of 0.73 J/m² where at most 0.45 was allowed, and 73% of signs right where 80% were needed", "least_change_taken_as_resolved": "0.8 J/m²"}}, "failed": {"a work of adhesion's change between two substrates": "an error in a change of 0.68 J/m², against a bar of 0.45 and 0.60 for predicting no change"}}, "work_of_adhesion_J_per_m2": 2.09, "work_to_part_J_per_m2": 2.09, "work_to_part_before_sides_relax_J_per_m2": 2.95, "work_to_part_by_PET_MAD_J_per_m2": 1.4, "given_back_as_sides_relax_J_per_m2": {"film": 0.25, "ceramic": 0.6}, "contact_angle_degrees": 118, "metal_surface_energy_J_per_m2": 3.91, "ceramic_surface_energy_mean_of_both_faces_J_per_m2": 1.98, "first_layer_above_highest_ceramic_atom_angstrom": 1.52, "first_layer_to_nearest_ceramic_atom": {"W–O": {"least_angstrom": 2.04, "mean_angstrom": 2.26, "film_atoms": 11, "film_atoms_near_the_least": 10, "near_means_within_angstrom": 0.35}, "W–Hf": {"least_angstrom": 2.92, "mean_angstrom": 3.1, "film_atoms": 11, "film_atoms_near_the_least": 10, "near_means_within_angstrom": 0.35}}, "in_the_top_angstrom_of_a_cell_of_the_bare_face": "2 O and 1 Hf", "area_angstrom2": 75.9, "film_principal_strains": [0.0153, -0.0377], "angle_as_laid_between_film_shortest_in_plane_bond_and_face_shortest_repeat_degrees": 9.5, "k_mesh": [5, 2, 1], "electron_barrier_with_HSE06_edges_eV": 1.87, "ceramic_HSE06_gap_on_its_mesh_eV": 6.14, "barrier_range_over_the_middle_atoms_eV": 0.37, "barrier_definition": "The bulk's HSE06 conduction edge, lined up on the electrostatic potential at the slab's middle atoms, less the slab's r²SCAN+rVV10 Fermi level. The range is the span of those atoms' line-ups. That span is between single sites of a thin, relaxed slab, and isn't the mean's error. In 173 test designs the innermost atoms alone moved the mean by at most about 0.25 eV.", "bulk_HSE06_and_r2SCAN_edges_seconds_on_16_CPUs": 103, "crystals": ["HfO₂ is indexed in Pca21, with a = 5.230 Å, b = 5.018 Å, c = 5.045 Å, as DFT relaxed it. It started from the Materials Project's entry mp-685097, which PET-MAD relaxed first."], "structure_relaxed_by_PET_MAD": {"cell_angstrom": [[0.0, 5.045, 0.0], [-15.054, 0.0, 0.0], [0.0, 0.0, 29.433]], "elements": ["O", "O", "O", "O", "O", "O", "Hf", "Hf", "Hf", "Hf", "Hf", "Hf", "O", "O", "O", "O", "O", "O", "O", "O", "O", "O", "O", "O", "Hf", "Hf", "Hf", "Hf", "Hf", "Hf", "O", "O", "O", "O", "O", "O", "O", "O", "O", "O", "O", "O", "Hf", "Hf", "Hf", "Hf", "Hf", "Hf", "O", "O", "O", "O", "O", "O", "O", "O", "O", "O", "O", "O", "Hf", "Hf", "Hf", "Hf", "Hf", "Hf", "O", "O", "O", "O", "O", "O", "W", "W", "W", "W", "W", "W", "W", "W", "W", "W", "W", "W", "W", "W", "W", "W", "W", "W", "W", "W", "W", "W", "W", "W", "W", "W", "W", "W", "W", "W", "W", "W", "W", "W", "W", "W", "W", "W", "W", "W", "W", "W", "W", "W"], "positions_angstrom": [[-4.989, 1.264, 5.5], [-15.025, 1.264, 5.5], [-10.007, 1.264, 5.5], [-7.564, 3.974, 5.725], [-2.546, 3.974, 5.725], [-12.582, 3.974, 5.725], [-8.83, 2.541, 6.446], [-3.812, 2.541, 6.446], [-13.848, 2.541, 6.446], [-6.225, 0.1, 6.627], [-1.207, 0.1, 6.627], [-11.243, 0.1, 6.627], [-7.291, 1.667, 7.285], [-2.273, 1.667, 7.285], [-12.309, 1.667, 7.285], [-9.915, 3.818, 7.59], [-4.897, 3.818, 7.59], [-14.933, 3.818, 7.59], [-9.905, 1.307, 8.073], [-4.887, 1.307, 8.073], [-14.923, 1.307, 8.073], [-7.247, 4.288, 8.456], [-2.229, 4.288, 8.456], [-12.265, 4.288, 8.456], [-6.222, 2.564, 9.026], [-1.204, 2.564, 9.026], [-11.24, 2.564, 9.026], [-8.882, 0.035, 9.335], [-3.864, 0.035, 9.335], [-13.9, 0.035, 9.335], [-7.889, 1.83, 9.875], [-2.871, 1.83, 9.875], [-12.907, 1.83, 9.875], [-5.222, 3.781, 10.414], [-0.204, 3.781, 10.414], [-10.24, 3.781, 10.414], [-5.222, 1.258, 10.576], [-0.204, 1.258, 10.576], [-10.24, 1.258, 10.576], [-7.884, 4.343, 11.139], [-2.84, 4.301, 11.128], [-12.907, 4.327, 11.122], [-8.897, 2.544, 11.615], [-3.867, 2.545, 11.616], [-13.882, 2.523, 11.614], [-6.225, 0.07, 11.938], [-1.154, -0.015, 11.946], [-11.226, 0.027, 11.93], [-7.259, 1.824, 12.596], [-2.29, 1.661, 12.645], [-12.235, 1.775, 12.524], [-9.874, 3.827, 12.965], [-4.886, 3.854, 12.921], [-14.918, 3.724, 12.985], [-9.872, 1.294, 13.288], [-4.906, 1.349, 13.306], [-14.91, 1.2, 13.32], [-7.174, 4.382, 13.815], [-2.141, 4.201, 13.763], [-12.219, 4.246, 13.716], [-6.236, 2.647, 14.296], [-1.18, 2.479, 14.33], [-11.232, 2.568, 14.287], [-8.904, 0.008, 14.533], [-3.78, 0.054, 14.412], [-13.872, -0.093, 14.553], [-7.757, 1.682, 15.361], [-2.805, 1.594, 15.328], [-12.653, 1.447, 15.11], [-4.725, 3.652, 15.42], [-14.701, 3.298, 15.537], [-9.687, 3.377, 15.473], [-6.576, 7.078, 17.178], [-5.219, 4.83, 17.19], [-3.782, 7.663, 17.037], [-9.26, 6.774, 16.974], [-7.878, 4.396, 17.395], [-12.022, 6.304, 17.064], [-10.69, 4.058, 17.207], [-14.761, 5.906, 17.373], [-13.372, 8.637, 17.227], [-17.378, 5.471, 17.169], [-16.058, 8.262, 17.254], [-5.815, 8.57, 19.447], [-4.466, 6.303, 19.377], [-3.125, 4.013, 19.384], [-8.603, 8.119, 19.437], [-7.226, 5.838, 19.439], [-11.309, 7.686, 19.408], [-9.981, 5.406, 19.426], [-14.032, 7.252, 19.474], [-12.671, 4.954, 19.46], [-16.828, 6.788, 19.448], [-15.43, 4.495, 19.47], [-6.533, 7.226, 21.698], [-5.165, 4.933, 21.698], [-3.796, 7.685, 21.698], [-9.27, 6.768, 21.698], [-7.902, 4.475, 21.698], [-12.007, 6.309, 21.698], [-10.639, 4.016, 21.698], [-14.744, 5.85, 21.698], [-13.376, 8.602, 21.698], [-17.481, 5.392, 21.698], [-16.113, 8.144, 21.698], [-5.849, 8.602, 23.933], [-4.48, 6.309, 23.933], [-3.112, 4.016, 23.933], [-8.586, 8.144, 23.933], [-7.217, 5.85, 23.933], [-11.323, 7.685, 23.933], [-9.954, 5.392, 23.933], [-14.06, 7.226, 23.933], [-12.692, 4.933, 23.933], [-16.797, 6.768, 23.933], [-15.428, 4.475, 23.933]]}, "structure_relaxed_by_DFT": {"cell_angstrom": [[0.0, 5.045, 0.0], [-15.054, 0.0, 0.0], [0.0, 0.0, 29.433]], "elements": ["O", "O", "O", "O", "O", "O", "Hf", "Hf", "Hf", "Hf", "Hf", "Hf", "O", "O", "O", "O", "O", "O", "O", "O", "O", "O", "O", "O", "Hf", "Hf", "Hf", "Hf", "Hf", "Hf", "O", "O", "O", "O", "O", "O", "O", "O", "O", "O", "O", "O", "Hf", "Hf", "Hf", "Hf", "Hf", "Hf", "O", "O", "O", "O", "O", "O", "O", "O", "O", "O", "O", "O", "Hf", "Hf", "Hf", "Hf", "Hf", "Hf", "O", "O", "O", "O", "O", "O", "W", "W", "W", "W", "W", "W", "W", "W", "W", "W", "W", "W", "W", "W", "W", "W", "W", "W", "W", "W", "W", "W", "W", "W", "W", "W", "W", "W", "W", "W", "W", "W", "W", "W", "W", "W", "W", "W", "W", "W", "W", "W", "W", "W"], "positions_angstrom": [[-4.989, 1.264, 5.5], [-15.025, 1.264, 5.5], [-10.007, 1.264, 5.5], [-7.564, 3.974, 5.725], [-2.546, 3.974, 5.725], [-12.582, 3.974, 5.725], [-8.83, 2.541, 6.446], [-3.812, 2.541, 6.446], [-13.848, 2.541, 6.446], [-6.225, 0.1, 6.627], [-1.207, 0.1, 6.627], [-11.243, 0.1, 6.627], [-7.291, 1.667, 7.285], [-2.273, 1.667, 7.285], [-12.309, 1.667, 7.285], [-9.915, 3.818, 7.59], [-4.897, 3.818, 7.59], [-14.933, 3.818, 7.59], [-9.905, 1.307, 8.073], [-4.887, 1.307, 8.073], [-14.923, 1.307, 8.073], [-7.247, 4.288, 8.456], [-2.229, 4.288, 8.456], [-12.265, 4.288, 8.456], [-6.222, 2.564, 9.026], [-1.204, 2.564, 9.026], [-11.24, 2.564, 9.026], [-8.882, 0.035, 9.335], [-3.864, 0.035, 9.335], [-13.9, 0.035, 9.335], [-7.889, 1.83, 9.875], [-2.871, 1.83, 9.875], [-12.907, 1.83, 9.875], [-5.222, 3.781, 10.414], [-0.204, 3.781, 10.414], [-10.24, 3.781, 10.414], [-5.222, 1.258, 10.576], [-0.204, 1.258, 10.576], [-10.24, 1.258, 10.576], [-7.887, 4.351, 11.11], [-2.837, 4.305, 11.088], [-12.91, 4.358, 11.108], [-8.909, 2.553, 11.639], [-3.867, 2.539, 11.64], [-13.876, 2.523, 11.648], [-6.224, 0.065, 11.95], [-1.153, -0.021, 11.957], [-11.238, 0.05, 11.976], [-7.272, 1.82, 12.567], [-2.303, 1.635, 12.634], [-12.204, 1.828, 12.5], [-9.833, 3.872, 12.986], [-4.85, 3.864, 12.89], [-14.891, 3.748, 12.974], [-9.882, 1.345, 13.278], [-4.912, 1.355, 13.264], [-14.9, 1.225, 13.283], [-7.129, 4.396, 13.77], [-2.141, 4.184, 13.697], [-12.204, 4.27, 13.703], [-6.204, 2.661, 14.305], [-1.169, 2.491, 14.344], [-11.146, 2.651, 14.34], [-8.799, 0.121, 14.5], [-3.742, 0.082, 14.368], [-13.866, -0.045, 14.543], [-7.794, 1.768, 15.252], [-2.885, 1.673, 15.268], [-12.611, 1.492, 15.024], [-4.745, 3.731, 15.367], [-14.729, 3.334, 15.501], [-9.531, 3.535, 15.607], [-6.654, 7.075, 17.121], [-5.34, 4.858, 17.121], [-3.866, 7.714, 16.992], [-9.37, 6.829, 16.96], [-8.035, 4.392, 17.249], [-12.122, 6.369, 16.993], [-10.825, 4.124, 17.175], [-14.853, 5.977, 17.29], [-13.461, 8.693, 17.199], [-17.472, 5.539, 17.115], [-16.169, 8.34, 17.194], [-5.939, 8.621, 19.349], [-4.585, 6.352, 19.308], [-3.23, 4.071, 19.319], [-8.699, 8.169, 19.37], [-7.333, 5.884, 19.356], [-11.413, 7.745, 19.337], [-10.077, 5.455, 19.343], [-14.14, 7.311, 19.404], [-12.774, 5.017, 19.396], [-16.931, 6.848, 19.371], [-15.541, 4.556, 19.386], [-6.641, 7.287, 21.618], [-5.272, 4.994, 21.618], [-3.904, 7.746, 21.618], [-9.378, 6.829, 21.618], [-8.009, 4.536, 21.618], [-12.115, 6.37, 21.618], [-10.746, 4.077, 21.618], [-14.852, 5.912, 21.618], [-13.483, 8.663, 21.618], [-17.589, 5.453, 21.618], [-16.22, 8.205, 21.618], [-5.956, 8.663, 23.854], [-4.588, 6.37, 23.854], [-3.219, 4.077, 23.854], [-8.694, 8.205, 23.854], [-7.325, 5.912, 23.854], [-11.431, 7.746, 23.854], [-10.062, 5.453, 23.854], [-14.168, 7.287, 23.854], [-12.799, 4.994, 23.854], [-16.905, 6.829, 23.854], [-15.536, 4.536, 23.854]]}, "run_times": ["search of a film's placings with PET-MAD (116 atoms): 108 s on 16 vCPUs (AMD EPYC).", "r²SCAN+rVV10 relaxation of a slab, 5 runs (44 to 116 atoms): 55 to 928 s each on 16 vCPUs (AMD EPYC).", "r²SCAN+rVV10 levels of a slab (116 atoms): 341 s on 16 vCPUs (Intel Xeon)."]}